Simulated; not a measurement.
{"formula": "Zr4Au3", "space_group": "I4/mmm", "property": "relaxed structure and formation energy", "method": {"name": "r²SCAN", "program": "our DFT code", "known_error": "On alloys and other crystals with few anions or none in our tests, it missed measured formation enthalpies by 0.05 eV per atom and volumes by 1.5% on average. Its competing phases and elements may have used one too. Put on one zero, their energies agreed within 0.13 meV per atom in nine of ten, but about one magnetic run in fifty ended in another state."}, "notes": ["A learned potential took the relaxation's first steps, and DFT finished it. No distortion of lower symmetry was looked for, except any that an order of spins or orbitals brings, so the crystal may be unstable against one.", "The values with spin–orbit coupling rest on a further run, with no atom moved. All the others leave it out. In our tests on six compounds, our DFT code and VASP differed by 0.01 eV per atom on average in the coupling's effect on the formation energy.", "The hull is built from a list of measured and predicted phases of these elements, in the same method. Most of those were relaxed by a learned potential and then loosely by DFT, which in a few left the potential's cell as it was.", "In our tests the cohesive energies of 22 transition metals missed by 0.4 eV per atom on average, and a compound carries its elements' errors in proportion.", "The states at the Fermi level are averaged over about 0.1 eV.", "A label such as Zr1 counts that element's sites, in the structure's order.", "The formation energy is relative to ω-Zr (lower in r²SCAN than its usual form) and fcc Au.", "Our list of phases has no other structure of this formula, so none was compared."], "values": {"formation_energy_eV_per_atom": -0.515, "energy_above_hull_meV_per_atom": 21, "cohesive_energy_eV_per_atom": 5.23, "band_gap_eV": 0.0, "states_at_fermi_level_per_eV_per_atom": 0.45, "unenhanced_sommerfeld_coefficient_mJ_per_K2_per_mol_of_atoms": 1.05, "density_g_per_cm3": 11.08, "volume_Å3_per_atom": 20.45, "magnetic_order": "none", "formation_energy_with_spin_orbit_eV_per_atom": -0.537, "band_gap_with_spin_orbit_eV": 0.0, "states_at_fermi_level_with_spin_orbit_per_eV_per_atom": 0.45, "dimensions_of_bonding": 3, "is_polar": false, "nearest_neighbours_Å": {"Zr–Au": 2.85}, "neighbours": {"Zr1": "5 Au (4 at 2.85 and 1 at 3.09 Å) and 8 Zr (4 at 3.13 and 4 at 3.46 Å)", "Zr2": "5 Au (4 at 3.01 and 1 at 3.42 Å) and 9 Zr (4 at 3.13, 4 at 3.46 and 1 at 3.49 Å)", "Au1": "8 Zr at 3.01 Å and 4 Au at 3.46 Å", "Au2": "6 Zr (4 at 2.85, 1 at 3.09 and 1 at 3.42 Å) and 4 Au at 2.94 Å"}, "lowest_mixture_of_other_formulas": [{"formula": "ZrAu", "space_group": "P4/nmm", "share_of_atoms": 0.571, "formation_energy_eV_per_atom": -0.599, "structure_is_by_analogy": true}, {"formula": "Zr2Au", "space_group": "I4/mmm", "share_of_atoms": 0.429, "formation_energy_eV_per_atom": -0.452, "structure_is_from": "the Materials Project"}], "energy_above_that_mixture_meV_per_atom": 21}, "structure": {"cell": {"a": 3.461, "c": 23.903}, "sites": [["Zr", "4e", 0, 0, 0.1549], ["Zr", "4e", 0, 0, 0.427], ["Au", "2a", 0, 0, 0], ["Au", "4e", 0, 0, 0.2841]], "relaxed_in": "r²SCAN", "before_relaxation": {"source": "a calculated one from the Alexandria database", "space_group": "I4/mmm", "cell": {"a": 3.481, "c": 24.013}, "sites": [["Zr", "4e", 0, 0, 0.154], ["Zr", "4e", 0, 0, 0.4268], ["Au", "2a", 0, 0, 0], ["Au", "4e", 0, 0, 0.2843]]}}, "notes_on_the_results": {"notes": ["The relaxed crystal is itself among the listed phases, one from Alexandria.", "No lower state came from starting with parallel or opposed spins."]}, "run_times": {"relaxation_and_ground_state": ["The learned potential PET-MAD, first guess at the structure, which DFT may not use (7 atoms): 13 s on 4 vCPUs (AMD EPYC).", "Our DFT code, r²SCAN single point, 10 runs: from 8 s (7 atoms, 200 k-points, light settings) to 32 s (14 atoms, 100 k-points, spin-polarised, light settings) on 4 vCPUs (AMD EPYC), summing to 2.9 min.", "Our DFT code, r²SCAN single point (14 atoms, 100 k-points, spin-polarised, light settings): 14 s on 16 vCPUs (AMD EPYC).", "Our DFT code, r²SCAN relaxation (7 atoms, 256 k-points, 5 steps): 16 s on 4 vCPUs (AMD EPYC).", "Our DFT code, r²SCAN single point with band energies (7 atoms, 324 k-points, bands at 157 k-points): 21 s on 4 vCPUs (AMD EPYC).", "Our DFT code, r²SCAN single point with density of states (7 atoms, 144 k-points, 1,152-point k-mesh for the density of states): 13 s on 4 vCPUs (AMD EPYC).", "Our DFT code, r²SCAN+SOC single point with density of states (7 atoms, 144 k-points, 1,152-point k-mesh for the density of states): 17 s on 16 vCPUs (AMD EPYC).", "Together these used 24 vCPU-minutes."]}}